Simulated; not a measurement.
{"formula": "Y2CoIrAl4", "space_group": "Amm2", "property": "plasma frequency and Fermi velocity", "method": {"name": "r²SCAN", "program": "The DFT code and BoltzTraP2 26.3.1", "known_error": "In our tests on 28 metals, its plasma frequencies missed the measured ones by 13% in the median and were mostly too high, most of all in the magnets Fe and FeSn, at 1.7 and 2.6 times the measured."}, "notes": ["BoltzTraP2 interpolated the bands from 264 irreducible k-points. The sums over the Fermi surface are at 300 K, without spin–orbit coupling. The plasma frequency is Drude's, unscreened. All electrons are taken to have one mean free path λ, which isn't calculated. Correlations that make electrons heavier are left out.", "The remaining notes are on the crystal's structure and ground state.", "r²SCAN puts the magnetic metals Cr, Fe and Co too low in energy beside many of their compounds, so one that has been made can seem unstable, most of all where that element is among its competing phases."], "values": {"plasma_frequency_eV": 3.59, "rms_fermi_velocity_1e5_m_per_s": 3.65, "resistivity_times_mean_free_path_1e-16_ohm_m2": 15.0, "lowest_plasma_frequency_eV": 3.0, "highest_plasma_frequency_eV": 4.32, "resistivity_times_mean_free_path_along_best_axis_1e-16_ohm_m2": 10.9, "resistivity_times_mean_free_path_along_worst_axis_1e-16_ohm_m2": 19.4}, "structure": {"cell": {"a": 7.063, "b": 4.081, "c": 10.21}, "sites": [["Y", "2a", 0, 0, 0], ["Y", "2b", 0.5, 0, 0.1218], ["Co", "2a", 0, 0, 0.273], ["Ir", "2b", 0.5, 0, 0.8427], ["Al", "4c", 0.1857, 0, 0.72], ["Al", "4c", 0.2966, 0, 0.3953]], "relaxed_in": "r²SCAN", "starting_structure": "a calculated one from the Open Quantum Materials Database"}, "ground_state": {"method": "r²SCAN", "program": "dft", "energy_above_hull_meV_per_atom": 53, "magnetic_order": "none"}, "notes_on_the_results": {"notes": ["The plasma frequency is 4.32 eV along b, 3.32 along a and 3.00 along c, with a root mean square of 3.59. On their own k-mesh, these sums have 0.68 states per eV and atom at the Fermi level.", "The resistivity times λ is 10.9 × 10⁻¹⁶ Ω m² along b, 17.6 along a and 19.4 along c, with a harmonic mean of 15.0."]}, "run_times": {"this_property": ["r²SCAN single point with band energies (8 atoms, 288 k-points, bands at 102 k-points): 24 s on 4 vCPUs (AMD EPYC).", "r²SCAN single point with band energies, 2 runs (8 atoms, 288 k-points): 7 s (bands at 264 k-points) and 12 s (bands at 320 k-points) on 16 vCPUs (AMD EPYC).", "BoltzTraP2, band interpolation and Boltzmann transport, 2 runs (8 atoms, 5 bands): 5 s (102 irreducible k-points) and 5 s (264 irreducible k-points) on 4 vCPUs (AMD EPYC).", "Together these used 7.3 vCPU-minutes."]}}